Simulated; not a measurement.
{"formula": "CrF3", "space_group": "R-3c", "property": "a calculation that gave no result", "of": {"calculation": "magnetocrystalline anisotropy", "settings": {"functional": "r2SCAN", "self-consistent": false}}, "method": {"name": "magnetocrystalline anisotropy, for the crystal as relaxed in r²SCAN+U (U = 1 eV on Cr)", "program": "dft"}, "notes": ["The remaining notes are on the crystal's structure and ground state.", "In our tests on five chlorides and bromides, the gap in r²SCAN with a U was up to 1.5 eV too narrow. We have tested no fluoride, whose gap may be several eV too narrow.", "r²SCAN+U can choose the wrong magnetic order, or give one to a crystal that really has none."], "caution": "The crystal's structure or ground state is in some doubt; see the notes after the results.", "structure": {"cell": {"a": 4.918, "c": 13.295}, "sites": [["Cr", "6b", 0, 0, 0], ["F", "18e", 0.3688, 0, 0.25]], "relaxed_in": "r²SCAN+U (U = 1 eV on Cr)", "starting_structure": "a measured one from the Crystallography Open Database"}, "ground_state": {"method": "r²SCAN+U", "program": "dft", "energy_above_hull_meV_per_atom": 0, "magnetic_order": "antiferromagnetic"}, "notes_on_the_results": {"notes": ["The anisotropy is not settled, since the spins' response to spin–orbit coupling comes out unstable in second variation. Self-consistent runs, which don't need that response, weren't made. An unstable response may be the method's fault, or the calculated collinear order may be no minimum.", "The remaining notes are on the crystal's structure and ground state.", "In rougher runs, whose k-points may differ, another magnetic order has nearly the lowest one's energy, and a gap in r²SCAN+U that is about 0.5 eV narrower."]}, "run_times": {"this_calculation": ["r²SCAN single point with force-theorem magnetic anisotropy, stopped by an error, 3 runs (8 atoms, 100 k-points, spin-polarised): 6 to 13 s each on 16 vCPUs (AMD EPYC), summing to 29 s.", "r²SCAN single point (8 atoms, 100 k-points, spin-polarised): 11 s on 4 vCPUs (Intel Xeon).", "pymatgen, Ewald sums of magnetic dipoles: 1 s on 4 vCPUs (Intel Xeon).", "Together these used 8.5 vCPU-minutes."]}}